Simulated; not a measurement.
{"material": "Tl on CdS(0001)", "family": "semiconductors under one contact", "design": {"semiconductor": "CdS", "face": "(0001)", "contact": "Tl"}, "name": "Tl on CdS(0001)", "semiconductor": "CdS", "semiconductor_face": "(0001)", "contact": "Tl", "contact_structure": "hcp", "contact_space_group": "P6_3/mmc", "spin": "none, so any magnetic order is left out", "terminating_element": null, "segregated_element": null, "method": "Periodic cells of alternating semiconductor and contact, each with two interfaces and its own orientation of the contact, which takes the strain. The learned potential PET-MAD chose each cell's endings and arrangement. Our DFT code then relaxed all but the semiconductor's middle in r²SCAN (PAW, 480 eV). A barrier joins r²SCAN's Fermi level to the bulk's HSE06 band edges through the electrostatic potential in that middle, with spin–orbit coupling in the valence edge. It is the named face's, and the interface energy is the mean of that face's and the opposite one's. The interface energy is against the bulk semiconductor and the strained contact, whose strain energy is the learned potential's, at the chemical potentials given, which are in the middle of any range that is left free, and against the pure element for any added atoms. That with no reservoir has each cell at the potentials that favour it least, of those that the two crystals allow. A relaxation has settled once its forces are under 0.12 eV/Å and the next step promises under 0.03 eV, or once they are under 0.35 eV/Å and two steps have gained under 0.03 eV.", "check_against_measurements": {"summary": "The calculated electron barriers were compared with 84 published values, for cleanly laid metals and a few silicides on 16 semiconductors, and their difference between two semiconductors under one contact was 0.42 eV off (root mean square), or 0.38 eV without two partly finished cases. Diamond, SiC, GaN and ZnO were then set aside, as their barriers had been 0.6 to 1.2 eV off in separate checks of changing the contact, and on the other eleven it was 0.30 eV off, against 0.58 eV for predicting none, with barriers that were 0.16 eV too low on average, and nearly 0.4 eV on ZnS, ZnTe and CdTe. The difference between two contacts on one III–V crystal was worse than predicting none, and so was that between two nitrides or other such compounds on Si or Ge. On Ge, counting a later comparison, six of the seven contacts that were calculated under 0.35 eV measure 0.49 to 0.60. The ordered alloys, InAs, GaSb, AlSb, AlP, BP, BAs, BeTe, CdSe, the polar faces of CdS, compound contacts on any of these but Si and Ge, hole barriers, interface energies and the effect of changing the face are unchecked.", "properties": {"electron barrier": {"bar": "missed, with an error in a change of 0.42 eV, against a bar of 0.40 and 1.50 for predicting no change, once two partly finished cases are counted", "least_change_taken_as_resolved": "0.45 eV"}}, "failed": {"a barrier's change between two contacts on one III–V crystal": "an error in a change of 0.22 eV, against a bar of 0.40 and 0.17 for predicting no change", "a barrier's change between two nitrides or other such compounds on Si or Ge": "an error in a change of 0.36 eV, against a bar of 0.40 and 0.26 for predicting no change"}}, "notes": ["on this polar face the barrier is rough, as the potential's slope in the semiconductor's middle is followed in a straight line to the face", "every interface is clean and at 0 K; the search lets the outer 3 to 4 Å of each crystal mix, which for a reactive metal can take up most or all of the contact, as that may be only 11 Å thick", "the search is short and can miss the lowest arrangement, and the barriers have no image lowering or band bending", "the k-mesh is shifted to leave out the zone's centre, so states at a band's very edge aren't sampled; a negative barrier means that the Fermi level lies in the band, and its size is rough", "VASP supplied the band edges' small steps from the k-mesh to the true extrema, and the spin–orbit shift", "the search could add or remove outer atoms, so the element that meets the contact needn't be the one that usually ends this face"], "caution": "Some of these results are doubtful; see the notes after them.", "electron_barrier_eV": -0.49, "hole_barrier_eV": 2.65, "hse06_band_gap_eV": 2.16, "interface_energy_J_per_m2": 0.16, "interface_energy_with_no_reservoir_J_per_m2": 0.74, "values_are": "means over the cells", "cells_without_a_result": 0, "barrier_standard_error_eV": 0.14, "barrier_standard_error_is": "from the 0.14 eV by which such a contact's cells usually scatter", "chemical_potentials_against_the_elements_eV": {"Cd": -0.81, "S": -0.81, "Tl": 0.0}, "cells": [{"contact_face": "(0001)", "contact_strains_percent": [2.2, 2.2], "area_angstrom2": 45.2, "formula": "Cd21S25Tl22", "electron_barrier_eV": -0.49, "hole_barrier_eV": 2.65, "interface_energy_J_per_m2": 0.16, "rough_electron_barrier_at_the_opposite_face_eV": 0.68, "depth_of_the_deepest_atom_whose_bonding_differs_from_the_bulks_angstrom": 3.7, "k_mesh": [4, 4, 1], "largest_force_eV_per_angstrom": 0.091, "relaxation_settled": true, "thickest_mixed_layer_angstrom": 1.8, "contact_atoms": 22, "contact_atoms_over_3.6_angstrom_from_the_semiconductors": 13, "structure_from_the_learned_potential": {"lattice_angstrom": [[0.0, 7.223, 0.0], [-6.256, -3.612, 0.0], [-0.291, 0.218, 41.769]], "species": ["Tl", "Tl", "Tl", "Tl", "S", "S", "Tl", "Tl", "Tl", "S", "S", "S", "Cd", "Cd", "Cd", "S", "S", "S", "Cd", "Cd", "Cd", "S", "S", "S", "Cd", "Cd", "Cd", "S", "S", "S", "Cd", "Cd", "Cd", "S", "S", "S", "Cd", "Cd", "Cd", "S", "S", "S", "Cd", "Cd", "Cd", "S", "S", "S", "Cd", "Cd", "Cd", "Tl", "S", "S", "Tl", "Tl", "Tl", "Tl", "Tl", "Tl", "Tl", "Tl", "Tl", "Tl", "Tl", "Tl", "Tl", "Tl"], "cartesian_positions_angstrom": [[-2.05, 3.624, -18.315], [-5.43, -1.667, -18.199], [-4.923, 1.959, -18.178], [-2.077, -0.285, -18.176], [-4.17, -0.004, -16.279], [-6.24, 3.614, -16.303], [-4.02, 4.741, -14.535], [-2.073, 1.336, -14.524], [-0.108, 4.742, -14.528], [-4.223, 2.376, -12.337], [-2.091, -1.143, -12.333], [-6.204, -1.236, -12.336], [-2.084, 3.61, -11.482], [-4.173, -0.001, -11.358], [0.0, 7.221, -11.363], [-2.086, 3.615, -8.932], [-0.0, 0.004, -8.84], [-4.171, 0.004, -8.836], [-0.019, 2.421, -8.052], [-2.086, 6.004, -8.052], [-4.155, 2.422, -8.052], [-6.256, -1.204, -5.5], [-2.085, 6.019, -5.5], [-4.17, 2.408, -5.5], [-4.17, 0.0, -4.666], [0.0, 0.0, -4.666], [-2.085, 3.612, -4.666], [-4.17, 0.0, -2.112], [0.0, 0.0, -2.112], [-2.085, 3.612, -2.112], [-6.256, -1.204, -1.277], [-2.085, 6.019, -1.277], [-4.17, 2.408, -1.277], [-6.256, -1.204, 1.277], [-2.085, 6.019, 1.277], [-4.17, 2.408, 1.277], [-4.17, 0.0, 2.112], [0.0, 0.0, 2.112], [-2.085, 3.612, 2.112], [-4.17, 0.0, 4.666], [0.0, 0.0, 4.666], [-2.085, 3.612, 4.666], [-6.256, -1.204, 5.5], [-2.085, 6.019, 5.5], [-4.17, 2.408, 5.5], [-4.096, 2.361, 8.052], [-2.113, 5.988, 8.087], [-6.249, -1.168, 8.087], [-6.24, 3.599, 8.44], [-4.153, -0.04, 9.052], [-2.049, 3.611, 9.057], [-5.039, 2.885, 11.25], [-4.391, 0.222, 11.527], [-2.411, 3.692, 11.531], [-0.22, 2.218, 12.545], [-2.033, -0.936, 12.575], [-3.311, 2.118, 15.035], [-0.217, 4.072, 15.37], [-0.268, 0.226, 15.414], [-3.648, -1.565, 15.402], [-2.369, 3.927, 17.921], [-5.244, 2.128, 18.052], [-2.432, 0.143, 17.982], [-5.736, -1.44, 18.1], [-3.578, -1.657, 20.697], [-0.308, 0.21, 20.662], [-3.209, 1.988, 20.725], [-0.287, 4.068, 20.738]]}, "structure_relaxed_in_r2scan": {"lattice_angstrom": [[0.0, 7.223, 0.0], [-6.256, -3.612, 0.0], [-0.42, 0.369, 41.815]], "species": ["Tl", "Tl", "Tl", "Tl", "S", "S", "Tl", "Tl", "Tl", "S", "S", "S", "Cd", "Cd", "Cd", "S", "S", "S", "Cd", "Cd", "Cd", "S", "S", "S", "Cd", "Cd", "Cd", "S", "S", "S", "Cd", "Cd", "Cd", "S", "S", "S", "Cd", "Cd", "Cd", "S", "S", "S", "Cd", "Cd", "Cd", "S", "S", "S", "Cd", "Cd", "Cd", "Tl", "S", "S", "Tl", "Tl", "Tl", "Tl", "Tl", "Tl", "Tl", "Tl", "Tl", "Tl", "Tl", "Tl", "Tl", "Tl"], "cartesian_positions_angstrom": [[-2.002, 3.594, -18.577], [-5.34, -1.661, -18.23], [-4.91, 1.966, -18.198], [-2.137, -0.328, -18.224], [-4.184, 0.048, -16.23], [-6.293, 3.606, -16.377], [-4.092, 4.784, -14.533], [-2.093, 1.375, -14.584], [-0.167, 4.747, -14.596], [-4.213, 2.395, -12.329], [-2.096, -1.144, -12.322], [-6.214, -1.212, -12.32], [-2.09, 3.623, -11.466], [-4.174, 0.017, -11.377], [-0.004, 7.231, -11.39], [-2.085, 3.617, -8.908], [-0.001, 0.005, -8.846], [-4.171, 0.007, -8.836], [-0.012, 2.418, -8.058], [-2.085, 6.013, -8.058], [-4.162, 2.422, -8.057], [-6.256, -1.204, -5.5], [-2.085, 6.019, -5.5], [-4.17, 2.408, -5.5], [-4.17, 0.0, -4.666], [0.0, 0.0, -4.666], [-2.085, 3.612, -4.666], [-4.17, 0.0, -2.112], [0.0, 0.0, -2.112], [-2.085, 3.612, -2.112], [-6.256, -1.204, -1.277], [-2.085, 6.019, -1.277], [-4.17, 2.408, -1.277], [-6.256, -1.204, 1.277], [-2.085, 6.019, 1.277], [-4.17, 2.408, 1.277], [-4.17, 0.0, 2.112], [0.0, 0.0, 2.112], [-2.085, 3.612, 2.112], [-4.17, 0.0, 4.666], [0.0, 0.0, 4.666], [-2.085, 3.612, 4.666], [-6.256, -1.204, 5.5], [-2.085, 6.019, 5.5], [-4.17, 2.408, 5.5], [-4.103, 2.356, 8.04], [-2.109, 6.002, 8.076], [-6.249, -1.182, 8.082], [-6.238, 3.595, 8.566], [-4.159, -0.041, 9.061], [-2.056, 3.617, 9.036], [-4.971, 2.845, 11.273], [-4.365, 0.193, 11.541], [-2.383, 3.693, 11.509], [-0.228, 2.13, 12.481], [-1.951, -0.895, 12.534], [-3.319, 2.177, 14.824], [-0.143, 4.191, 15.419], [-0.39, 0.424, 15.467], [-3.628, -1.663, 15.582], [-2.282, 3.575, 17.898], [-5.282, 2.326, 18.032], [-2.499, 0.12, 18.081], [-5.685, -1.473, 18.184], [-3.477, -1.807, 20.443], [-0.321, 0.286, 20.715], [-3.322, 1.9, 20.839], [-0.314, 4.145, 20.546]]}}], "notes_on_the_results": {"notes": ["in cell 1 the two interfaces together are rich in the semiconductor's anions, as the search could choose among a face's endings and add atoms; a real contact with fewer to draw on could have another barrier", "at electron barriers under 0.18 eV the Fermi level is inside r²SCAN's own conduction band, whose electrons may hold the barrier up", "in its cell the two crystals have mixed, so the interface isn't abrupt: the barrier there is that of the mixed layer found, and not of the contact's own crystal and face, and the interface energy includes the heat of that reaction, as far as this thin cell and short search let it go", "the search could add or remove atoms at the chemical potentials given, as if from a reservoir, and the interface energy includes what that gained; had the two crystals been their only source, with pure elements left over, the same cells would give 0.74 J/m², or less if those elements reacted in turn", "the calculated gap is 0.2 to 0.4 eV narrower than the measured one"]}, "run_times": ["structure search with the learned potential PET-MAD (68 atoms): 238 s on 16 vCPUs (Intel Xeon).", "r²SCAN relaxation in our DFT code (68 atoms): 61 s on 16 vCPUs (AMD EPYC).", "r²SCAN single point in our DFT code (68 atoms): 200 s on 16 vCPUs (Intel Xeon)."]}